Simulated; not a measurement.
{"formula": "LaPt2", "space_group": "Fd-3m", "property": "relaxed structure and ground state", "method": {"name": "PBEsol", "program": "dft", "in_general": "The crystal is relaxed with density functional theory in a plane-wave PAW code, using PBEsol, a GGA functional, with spin. DFT starts from a learned potential's guess (PET-MAD or PET-OMat) where that lies near the starting structure, and from the starting structure too where the guess goes far. A few collinear magnetic orders are tried wherever a moment survives, and the relaxation keeps the starting symmetry unless such an order lowers it. All this is at 0 K, for perfectly ordered crystals, without zero-point energy, spin–orbit coupling, a Hubbard U or long-range dispersion forces."}, "values": {"volume_Å3_per_atom": 19.38, "density_g_per_cm3": 15.11, "formation_energy_eV_per_atom": -1.072, "band_gap_eV": 0.0, "magnetic_order": "none"}, "structure": {"origin_choice": 2, "cell": {"a": 7.749}, "sites": [["La", "8a", 0.125, 0.125, 0.125], ["Pt", "16d", 0.5, 0.5, 0.5]], "relaxed_in": "PBEsol", "starting_structure": "a measured one from the Crystallography Open Database", "before_relaxation": {"space_group": "Fd-3m", "origin_choice": 2, "cell": {"a": 7.781}, "sites": [["La", "8a", 0.125, 0.125, 0.125], ["Pt", "16d", 0.5, 0.5, 0.5]]}}, "measured": ["Measured at an unlisted temperature: a = 7.781 Å (Erdmann and Keller, Journal of Solid State Chemistry 7, 40, 1973; COD 1523578). The relaxed volume is 1.2% smaller."], "notes_on_the_results": {"notes": ["Relaxed LaPt₂: space group Fd-3m, 6 atoms in the primitive cell, 19.38 Å³ per atom, 15.11 g/cm³", "Neighbours: La has 12 Pt at 3.21 Å and 4 La at 3.36 Å. Pt has 6 Pt at 2.74 Å and 6 La at 3.21 Å [icosahedron].", "Formation energy: −1.072 eV per atom, from double hcp La (space group P6_3/mmc) and fcc Pt (space group Fm-3m).", "Magnetism: no moments. No lower state came from starting with parallel spins.", "Band gap (PBEsol): none, so it is a metal. The density of states at the Fermi level, averaged over about 0.1 eV, is 0.32 per eV per atom."]}, "run_times": {"this_calculation": ["PBEsol single point, 5 runs (6 atoms): from 3 s (7×7×7 k-mesh, light settings) to 4 s (9×9×9 k-mesh) on 4 vCPUs (AMD EPYC), summing to 18 s.", "PBEsol relaxation (6 atoms, 7×7×7 k-mesh, 5 steps): 5 s on 4 vCPUs (AMD EPYC).", "PBEsol single point with band energies (6 atoms, 7×7×7 k-mesh, bands at 72 k-points): 4 s on 4 vCPUs (AMD EPYC).", "Together these used 1.8 vCPU-minutes."]}}